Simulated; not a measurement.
{"formula": "Zr2BeAs", "space_group": "P2_1/m", "property": "plasma frequency and Fermi velocity", "method": {"name": "r²SCAN", "program": "The DFT code and BoltzTraP2 26.3.1", "known_error": "In our tests on 28 metals, its plasma frequencies missed the measured ones by 13% in the median and were mostly too high, most of all in the magnets Fe and FeSn, at 1.7 and 2.6 times the measured."}, "notes": ["BoltzTraP2 interpolated the bands from 1100 irreducible k-points. The sums over the Fermi surface are at 300 K, without spin–orbit coupling. The plasma frequency is Drude's, unscreened. All electrons are taken to have one mean free path λ, which isn't calculated. Correlations that make electrons heavier are left out."], "values": {"plasma_frequency_eV": 3.76, "rms_fermi_velocity_1e5_m_per_s": 4.46, "resistivity_times_mean_free_path_1e-16_ohm_m2": 16.4, "lowest_plasma_frequency_eV": 2.65, "highest_plasma_frequency_eV": 4.94, "resistivity_times_mean_free_path_along_best_axis_1e-16_ohm_m2": 9.94, "resistivity_times_mean_free_path_along_worst_axis_1e-16_ohm_m2": 30.7}, "structure": {"cell": {"a": 5.29, "b": 3.63, "c": 7.545, "beta": 110.05}, "sites": [["Zr", "2e", 0.2149, 0.25, 0.4231], ["Zr", "2e", 0.7284, 0.25, 0.9301], ["Be", "2e", 0.1345, 0.25, 0.7865], ["As", "2e", 0.6466, 0.25, 0.2839]], "relaxed_in": "r²SCAN", "starting_structure": "a calculated one from the Open Quantum Materials Database"}, "ground_state": {"method": "r²SCAN", "program": "dft", "energy_above_hull_meV_per_atom": 0, "magnetic_order": "none"}, "notes_on_the_results": {"notes": ["The plasma frequency is 4.94 eV along b, 3.32 at 17° from a and 2.65 at 17° from the normal to the ab plane, with a root mean square of 3.76. On their own k-mesh, these sums have 0.46 states per eV and atom at the Fermi level.", "The resistivity times λ is 9.94 × 10⁻¹⁶ Ω m² along b, 20.3 at 17° from a and 30.7 at 17° from the normal to the ab plane, with a harmonic mean of 16.4."]}, "run_times": {"this_property": ["r²SCAN single point with band energies, 5 runs (8 atoms, 324 k-points): from 9 s (bands at 162 k-points) to 19 s (bands at 1,100 k-points) on 16 vCPUs (Intel Xeon), summing to 69 s.", "BoltzTraP2, band interpolation and Boltzmann transport, 3 runs (8 atoms): from 3 s (5 bands, 162 irreducible k-points) to 6 s (5 bands, 1,100 irreducible k-points) on 4 vCPUs (Intel Xeon), summing to 13 s.", "Together these used 19 vCPU-minutes."]}}